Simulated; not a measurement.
{"material": "amorphous SiO₂/largely crystalline HfO₂ with an oxide layer of Tm", "family": "dipole layers between amorphous silica and largely crystalline hafnia", "design": {"dopant": "Tm", "codopant": null, "share": 50}, "added_cations_1e14_per_cm2": {"Tm": 7.26}, "method": "Learned potentials made this structure. NEP89 quenched the two films, and PET-MAD relaxed them, and then, with every mass set to 25 u, melted the middle of the stack at 5000 K, held it at 3200 K for 4.5 ps, cooled it to 1400 K in 9 ps and then to 100 K, and relaxed it. r²SCAN in our DFT code at 500 eV (PAW, Γ point, dipole correction) then relaxed it for up to 12 steps, towards 0.12 eV/Å. Atoms tagged 0 stayed where the potentials put them, and those tagged 2 moved as one body. The undoped stacks' and crystalline oxides' values were calculated beforehand in our DFT code, with the same PAW files. A threshold shift is the vacuum step of a blank, which is the same stack with a layer of HfO₂, less this stack's. The learned potential is poor for open 4f shells, so it melted Lu in place of Tm, and only the DFT relaxation tells the two apart. There Tm is trivalent, with its 4f electrons held in the core, so their levels are left out of the gap.", "check_against_measurements": "This method missed its check: for six elements, differences between mean shifts were 0.32 V off, where 0.25 was allowed and predicting no change gives 0.44. That supports a large change's direction, and not its size. The other quantities are unchecked. No measured shift was compared for Tm.", "limits": "There is no silicon channel, gate metal or fixed charge, and the layer was put at the interface by hand. The potentials have no explicit long-range electrostatics. PET-MAD's energies favour large dipoles more than r²SCAN's do, so it probably exaggerates differences between layers. The slab's free faces can set its gap. The melt's height is fixed by an assumed volume for each oxide, which the added thickness mostly repeats.", "note": "This is one small glass. Its step scatters from glass to glass by 0.6 to 1.2 V, depending on the layer, so only the mean of many is a prediction. A state's shares are as our DFT code divides it among the atoms, and another division would give other shares.", "caution": "Some of these results are doubtful; see the notes after them.", "zero_of_the_shifts": "The blank only adds HfO₂ to HfO₂, which should shift nothing, yet its vacuum step lies 0.26 ± 0.05 V from that of the stack with no layer, for an unknown cause. So the zero of these shifts is unsure by about that much, and those from the blank were mostly more negative than the measured ones.", "threshold_shift_of_all_cells_V": {"mean": -0.266, "standard_error": 0.083, "cells": 126, "mean_from_the_stack_with_no_layer": -0.01}, "r2SCAN": {"vacuum_step_hafnia_less_silica_eV": -1.376, "slab_gap_eV": 4.08, "highest_filled_state_shares": {"O": 0.95, "Si": 0.0, "Hf": 0.03, "Tm": 0.02}, "lowest_empty_state_shares": {"O": 0.63, "Si": 0.11, "Hf": 0.15, "Tm": 0.12}, "threshold_shift_V": -1.01, "largest_force_left_eV_per_angstrom": 0.087, "dopants": {"Tm": {"effective_coordination_number": 5.09, "oxygen_bond_angstrom": 2.2, "share_of_its_oxygens_on_Si": 0.5, "share_of_its_oxygens_on_Hf": 0.63}}, "Si_O_Si_bridges": 38, "oxygens_on_one_Si": 20, "O_O_bonds": 0}, "structure_from_the_learned_potentials": {"cell_angstrom": [10.5, 10.5, 29.0], "elements": "O Si Si Si O O O Si O O O Si Si O Si O Si Si Si O Si O O Si O O O Si Si O O O O O Si O O Si O O Si O O O O Si O O Si O O O O Si O Si O O O Si Si O O Si O O O O O O O O Hf O O Hf O O O O Hf O O Hf Hf O Hf O O O Hf O Hf O O O O O Hf O Hf O O O Hf O O Hf O O Hf Hf O O Hf O O O O Hf Hf O O O O Hf O Hf O O Hf O O O Hf O O O Hf O Hf O O Hf O O Tm O O O Tm Tm Tm Tm Tm O O O O Tm O Tm O O", "tags": "11100011111001000110111001011001110001011000001100101011000001110010000121212211121221122211111221212111221211112122221122111122221211222222112111111111111111111111", "positions_angstrom": [[3.35, 3.486, 12.161], [4.399, 4.476, 11.237], [6.64, 7.07, 9.02], [1.159, 3.825, 5.854], [6.919, 7.622, 5.87], [6.469, 1.469, 6.091], [10.235, 4.277, 9.824], [0.147, 0.882, 12.79], [7.039, 0.277, 13.665], [7.745, 2.644, 10.099], [9.489, 5.076, 15.162], [8.874, 3.632, 6.179], [10.361, 4.846, 8.355], [1.603, 10.098, 10.287], [3.841, 4.795, 5.658], [1.033, 4.197, 7.441], [7.846, 0.888, 6.768], [8.195, 1.174, 9.819], [3.204, 10.128, 10.059], [4.77, 3.497, 5.259], [9.76, 5.801, 13.716], [0.641, 5.156, 13.127], [3.636, 1.088, 13.468], [8.081, 8.376, 6.753], [1.217, 0.791, 8.091], [9.883, 7.406, 13.883], [1.856, 8.238, 7.271], [5.188, 6.085, 15.49], [0.445, 10.483, 9.234], [8.982, 2.022, 6.473], [10.392, 9.069, 8.723], [7.455, 5.937, 9.76], [3.595, 8.873, 11.026], [6.765, 6.067, 15.013], [2.26, 1.358, 6.988], [3.602, 4.779, 7.257], [3.718, 9.927, 8.481], [8.187, 0.46, 12.559], [2.317, 4.683, 5.065], [7.581, 0.293, 11.082], [3.031, 1.787, 12.141], [7.567, 8.204, 8.313], [1.594, 2.268, 5.839], [10.159, 4.002, 5.228], [4.715, 6.122, 5.336], [6.066, 3.047, 6.142], [4.004, 6.109, 11.425], [3.652, 1.038, 10.803], [0.318, 7.854, 7.747], [0.245, 6.421, 8.52], [9.817, 0.868, 9.957], [8.157, 9.908, 6.212], [5.407, 0.551, 15.86], [4.162, 3.597, 8.199], [9.603, 10.003, 12.629], [4.62, 7.678, 11.325], [7.372, 3.883, 5.617], [3.384, 2.216, 7.8], [7.768, 0.681, 8.354], [3.17, 9.232, 7.105], [5.41, 7.195, 6.346], [4.093, 4.004, 9.742], [0.76, 0.351, 14.182], [0.364, 8.92, 18.099], [5.585, 6.609, 7.861], [2.811, 0.039, 6.211], [1.373, 1.664, 12.073], [9.612, 7.793, 6.626], [8.996, 4.578, 7.502], [4.389, 8.449, 6.414], [5.712, 3.369, 7.714], [1.917, 9.516, 18.06], [4.225, 10.495, 23.506], [2.225, 6.754, 18.015], [5.697, 10.496, 22.121], [2.996, 10.478, 19.67], [2.932, 8.752, 23.878], [8.217, 6.994, 21.927], [10.237, 7.584, 18.85], [7.607, 8.75, 20.121], [10.187, 9.128, 14.739], [8.22, 3.495, 21.928], [9.358, 1.909, 19.82], [4.225, 3.495, 23.509], [6.809, 5.248, 22.413], [2.196, 8.704, 20.345], [2.406, 4.889, 14.008], [5.692, 6.996, 22.119], [0.126, 1.745, 23.929], [0.125, 8.746, 23.932], [5.364, 1.335, 18.45], [6.762, 3.58, 18.279], [8.175, 3.52, 19.747], [7.636, 6.31, 18.011], [4.197, 4.994, 19.75], [2.972, 10.496, 21.92], [5.373, 8.744, 23.934], [9.485, 5.116, 19.869], [9.477, 3.495, 23.509], [5.243, 5.113, 16.773], [1.558, 5.25, 22.407], [1.761, 1.617, 20.208], [1.742, 5.316, 20.292], [4.355, 2.127, 19.936], [1.562, 1.747, 22.406], [0.441, 6.999, 22.116], [0.574, 1.369, 16.477], [6.812, 1.745, 22.414], [4.874, 10.144, 19.26], [8.592, 9.724, 15.539], [2.666, 7.896, 16.37], [8.461, 6.912, 19.762], [5.697, 3.496, 22.122], [6.986, 5.347, 20.325], [1.561, 8.748, 22.404], [0.446, 10.497, 22.115], [0.124, 5.247, 23.932], [5.37, 5.247, 23.935], [3.412, 1.269, 17.722], [2.928, 3.46, 19.848], [9.475, 6.996, 23.509], [8.223, 10.489, 21.928], [4.467, 5.405, 14.176], [9.946, 10.155, 18.612], [8.502, 5.473, 12.705], [7.368, 0.752, 15.828], [2.97, 3.498, 21.925], [9.48, 10.493, 23.508], [8.183, 5.248, 23.882], [8.186, 1.748, 23.883], [8.202, 0.162, 19.705], [2.93, 5.252, 23.878], [6.91, 1.683, 20.246], [7.311, 0.604, 17.879], [6.81, 8.746, 22.412], [2.965, 7.005, 21.923], [0.444, 3.498, 22.116], [2.933, 1.749, 23.877], [4.222, 6.998, 23.507], [5.374, 1.745, 23.935], [3.116, 6.905, 19.824], [0.446, 8.458, 16.48], [8.183, 8.745, 23.885], [5.749, 5.626, 18.685], [1.922, 3.285, 14.975], [5.9, 4.369, 11.772], [4.794, 9.843, 14.178], [5.735, 7.767, 10.187], [4.615, 7.57, 15.801], [4.832, 7.339, 18.97], [10.225, 3.022, 15.52], [8.412, 4.431, 10.734], [2.551, 1.159, 15.744], [0.542, 5.344, 18.438], [0.436, 1.859, 18.468], [1.716, 3.589, 18.276], [9.249, 1.802, 12.837], [9.622, 3.734, 17.55], [2.942, 9.561, 15.252], [7.733, 4.612, 16.493], [2.107, 6.421, 15.2], [6.438, 6.035, 12.949], [8.062, 2.576, 15.555], [5.312, 7.969, 12.779]]}, "structure_after_r2SCAN": {"cell_angstrom": [10.5, 10.5, 29.0], "elements": "O Si Si Si O O O Si O O O Si Si O Si O Si Si Si O Si O O Si O O O Si Si O O O O O Si O O Si O O Si O O O O Si O O Si O O O O Si O Si O O O Si Si O O Si O O O O O O O O Hf O O Hf O O O O Hf O O Hf Hf O Hf O O O Hf O Hf O O O O O Hf O Hf O O O Hf O O Hf O O Hf Hf O O Hf O O O O Hf Hf O O O O Hf O Hf O O Hf O O O Hf O O O Hf O Hf O O Hf O O Tm O O O Tm Tm Tm Tm Tm O O O O Tm O Tm O O", "tags": "11100011111001000110111001011001110001011000001100101011000001110010000121212211121221122211111221212111221211112122221122111122221211222222112111111111111111111111", "positions_angstrom": [[3.549, 3.398, 12.156], [4.498, 4.456, 11.22], [6.7, 7.002, 8.99], [1.159, 3.825, 5.854], [6.919, 7.622, 5.87], [6.469, 1.469, 6.091], [10.25, 4.218, 9.798], [0.398, 0.651, 12.744], [7.291, 0.02, 13.645], [7.69, 2.464, 10.265], [9.703, 4.849, 15.021], [8.874, 3.632, 6.179], [10.361, 4.846, 8.355], [1.652, 10.068, 10.288], [3.841, 4.795, 5.658], [1.033, 4.197, 7.441], [7.846, 0.888, 6.768], [8.23, 1.057, 9.846], [3.257, 10.075, 10.06], [4.77, 3.497, 5.259], [9.971, 5.625, 13.608], [0.872, 5.015, 13.032], [3.868, 1.019, 13.435], [8.081, 8.376, 6.753], [1.217, 0.791, 8.091], [10.076, 7.225, 13.804], [1.856, 8.238, 7.271], [5.474, 5.828, 15.492], [0.484, 10.465, 9.236], [8.982, 2.022, 6.473], [10.392, 9.069, 8.723], [7.605, 5.866, 9.589], [3.67, 8.781, 10.968], [7.03, 5.905, 14.97], [2.26, 1.358, 6.988], [3.602, 4.779, 7.257], [3.718, 9.927, 8.481], [8.438, 0.219, 12.53], [2.317, 4.683, 5.065], [7.755, 0.054, 11.078], [3.208, 1.719, 12.135], [7.567, 8.204, 8.313], [1.594, 2.268, 5.839], [10.159, 4.002, 5.228], [4.715, 6.122, 5.336], [6.066, 3.047, 6.142], [3.992, 6.041, 11.496], [3.778, 0.959, 10.786], [0.318, 7.854, 7.747], [0.245, 6.421, 8.52], [9.869, 0.873, 9.939], [8.157, 9.908, 6.212], [5.692, 0.447, 15.842], [4.162, 3.597, 8.199], [9.863, 9.788, 12.504], [4.663, 7.583, 11.357], [7.372, 3.883, 5.617], [3.384, 2.216, 7.8], [7.768, 0.681, 8.354], [3.17, 9.232, 7.105], [5.41, 7.195, 6.346], [4.118, 4.011, 9.737], [1.123, 0.035, 14.043], [0.673, 8.644, 18.06], [5.585, 6.609, 7.861], [2.811, 0.039, 6.211], [1.556, 1.602, 12.094], [9.612, 7.793, 6.626], [8.996, 4.578, 7.502], [4.389, 8.449, 6.414], [5.712, 3.369, 7.714], [2.224, 9.247, 18.02], [4.556, 10.179, 23.452], [2.554, 6.485, 17.946], [6.028, 10.18, 22.067], [3.336, 10.2, 19.638], [3.263, 8.436, 23.824], [8.548, 6.678, 21.872], [10.555, 7.306, 18.807], [7.943, 8.449, 20.071], [10.525, 8.888, 14.693], [8.551, 3.179, 21.874], [9.663, 1.63, 19.716], [4.556, 3.18, 23.454], [7.14, 4.932, 22.358], [2.536, 8.395, 20.288], [2.636, 4.795, 13.94], [6.023, 6.68, 22.065], [0.457, 1.429, 23.875], [0.456, 8.431, 23.877], [5.659, 1.033, 18.356], [7.102, 3.289, 18.233], [8.48, 3.223, 19.718], [7.946, 6.037, 17.964], [4.509, 4.641, 19.649], [3.302, 10.18, 21.866], [5.704, 8.428, 23.88], [9.798, 4.811, 19.786], [9.808, 3.179, 23.455], [5.605, 4.78, 16.712], [1.889, 4.934, 22.353], [2.045, 1.313, 20.151], [2.062, 4.995, 20.235], [4.644, 1.719, 19.921], [1.893, 1.431, 22.351], [0.772, 6.683, 22.062], [0.876, 1.148, 16.329], [7.143, 1.43, 22.36], [5.18, 9.817, 19.095], [8.966, 9.592, 15.452], [2.981, 7.726, 16.359], [8.789, 6.618, 19.703], [6.028, 3.18, 22.068], [7.299, 5.048, 20.273], [1.892, 8.432, 22.35], [0.777, 10.181, 22.061], [0.454, 4.931, 23.877], [5.701, 4.931, 23.88], [3.679, 1.052, 17.685], [3.253, 3.114, 19.792], [9.806, 6.68, 23.454], [8.554, 10.174, 21.874], [4.726, 5.235, 14.153], [10.264, 9.886, 18.56], [8.678, 5.353, 12.62], [7.669, 0.55, 15.794], [3.3, 3.182, 21.87], [9.81, 10.177, 23.454], [8.514, 4.932, 23.828], [8.517, 1.432, 23.829], [8.512, -0.133, 19.637], [3.26, 4.936, 23.824], [7.225, 1.372, 20.193], [7.617, 0.308, 17.817], [7.141, 8.43, 22.358], [3.296, 6.689, 21.868], [0.775, 3.182, 22.062], [3.264, 1.433, 23.823], [4.553, 6.682, 23.453], [5.704, 1.43, 23.88], [3.425, 6.586, 19.771], [0.726, 8.216, 16.444], [8.514, 8.429, 23.83], [6.062, 5.322, 18.645], [2.196, 3.178, 14.907], [6.033, 4.439, 11.654], [5.063, 9.798, 14.093], [5.852, 7.543, 10.29], [4.895, 7.27, 15.918], [5.169, 7.024, 18.992], [10.499, 2.811, 15.377], [8.395, 4.324, 10.683], [2.871, 1.032, 15.684], [0.874, 5.049, 18.354], [0.749, 1.577, 18.358], [2.052, 3.293, 18.221], [9.487, 1.552, 12.884], [9.985, 3.498, 17.385], [3.306, 9.403, 15.248], [8.033, 4.385, 16.43], [2.345, 6.348, 15.09], [6.633, 6.036, 12.92], [8.332, 2.352, 15.509], [5.363, 7.915, 12.798]]}, "notes_on_the_results": {"known_limit": "Where our DFT code holds a lanthanide's 4f shell in the core, it uses pslibrary's PAW files with an added f projector. That projector was set by agreement with VASP, so a repeat in VASP isn't wholly independent. "}, "run_times": ["melt and quench of 2 cells with the learned potential PET-MAD, 64 runs (164 atoms): 2,026 to 4,630 s each on 4 vCPUs (AMD EPYC, Intel Xeon).", "r²SCAN relaxation in our DFT code, 127 runs (164 atoms): 117 to 1,345 s each on 16 vCPUs (AMD EPYC, Intel Xeon).", "HSE06 single point in our DFT code, 4 runs (164 atoms): 503 to 930 s each on 16 vCPUs (AMD EPYC, Intel Xeon)."]}